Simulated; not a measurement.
{"fragment": "CH3CHC(O)CHCHCHCH", "formula": "C7H8O", "face": "Ir(111)", "about": "Part of a network of reactions for the thermal atomic layer deposition of Ir on itself. The slab was cut from the crystal at rev-vdW-DF2's lattice (a = 3.859 Å), and is 11.1 Å thick, with its lowest 67% of atoms held. In rev-vdW-DF2's tests of this slab with Cl, CO and an adatom, a finer k-mesh than the energies' moved an energy of adsorption by up to 0.02 eV (1.0%), a wider cell (where the site was the same) by 0.05 eV (2.3%), and more held layers by 0.06 eV (2.9%), where the percentages are of those energies' mean size.", "method": "Plane-wave PAW DFT. rev-vdW-DF2 made the structures and vibrations, from starts that learned potentials proposed, and r²SCAN+rVV10, optB88-vdW and RPBE are single points on those structures. optB88-vdW is close kin to rev-vdW-DF2, so their agreement shows little, and RPBE has no dispersion, so it binds large fragments too weakly. A star marks what is adsorbed. Each fragment is alone in its cell on a clean face, where a film that grows is crowded and rough. Energies are electronic, with no zero-point energy unless they say so. The slab is Ir96, with its lowest 64 atoms held, in a cell of 1.03 nm² by 27.5 Å, with a dipole correction. Its k-mesh is 2×2 shifted for structures and 3×3 shifted for energies, which are extrapolated from a Gaussian smearing of 0.2 eV. Each energy had a search for lower electronic states. rev-vdW-DF2's also tested for a magnet, and the other methods have spin only where it found one. Free molecules and solids were relaxed in rev-vdW-DF2 too, in cells and meshes of their own, and each method has one cutoff for them and the slab. Atoms count as bonded within 1.22 times the sum of their covalent radii plus 0.1 Å, and hollows of different stacking aren't told apart. Wavenumbers are with the slab held still, so by the reduced mass the stretch of a bond to one of its atoms is too low, by up to about half where that atom is much the lighter.", "search": "The learned potential PET-MAD relaxed 112 starts, which were made by docking it at random sites. It then tried 96 changes to the lowest. Another learned potential relaxed 144 more starts. DFT relaxed 2 of the proposed structures.", "known_errors": ["Against 9 binding energies of H, O and small molecules on Ru, Rh and Ir, derived from measurements, the mean absolute error was 0.33 eV (29% of the mean size) in rev-vdW-DF2, 0.49 (43%) in r²SCAN+rVV10, 0.33 (29%) in optB88-vdW and 0.29 (25%) in RPBE. In rev-vdW-DF2, all of them were too strong. RPBE's error is mostly that of NH₃ and two alkanes, which it binds too weakly or not at all. In rev-vdW-DF2, 7 differences between them of over 0.2 eV (0.61 on average) were 25% off, and 100% had the right sign. So rev-vdW-DF2 missed our pass mark (0.2 eV and 25%, with differences under 50% off and 85% right in sign). Trends between faces are barely tested. No measured case had a halogen, a precursor or a large ligand, or was on Mo or a compound.", "A random 75 early fragments were searched again, about three times as hard and from another seed. In rev-vdW-DF2 that found a state over 0.1 eV lower (3% of a mean formation energy) in 6 of them, by at most 0.8 eV. The larger ones among them had had about 50 to 65 starts on PET-MAD, where later ones have 112."], "first_starts_that_became_something_else_on_PET-MAD": {"cyclo[C(O)CH(CH3)CHCHCHCH]*": 3, "cyclo[C(CHCH3)CHCHCHCHO]*": 3, "cyclo[CH(CHC(CHCH3)(O))CHCH]*": 2, "[CH3][CH]1[CH]2[CH][CH][CH][C]12[O]*": 1, "others": 2}, "formation_energy_eV": {"reaction": "7 CH4(g) + H2O(g) → CH3CHC(O)CHCHCHCH* + 11 H2(g)", "rev-vdW-DF2": 5.43, "r²SCAN+rVV10": 5.84, "optB88-vdW": 5.53, "RPBE": 8.59, "range": "3.16 eV, 50% of their mean size (0.41 eV without RPBE)", "signs": "agree"}, "in_rev-vdW-DF2": {"bonded": "C to 2 Ir; C to 1 Ir (×4); O to 1 Ir", "bonds_to_the_slab_Å": {"C1–Ir(s)": [2.01, 2.26], "C3–Ir(s)": [2.18], "C5–Ir(s)": [2.16], "C7–Ir(s)": [2.14], "O10–Ir(s)": [2.09], "C11–Ir(s)": [2.17]}, "own_bonds_Å": {"C1–C3": 1.43, "C3–C5": 1.5, "C5–C7": 1.51, "C7–C9": 1.46, "C9–O10": 1.31, "C9–C11": 1.47, "C11–C13": 1.51}, "bader_charge_e": -0.68, "bader_charges_e": {"C1": -0.24, "C3": -0.07, "C5": -0.07, "C7": -0.11, "C9": 0.66, "O10": -1.04, "C11": -0.08, "C13": 0.03}, "work_function_eV": {"clean": 5.75, "with_it": 4.76}, "d_band_centre_of_the_bonded_atoms_when_clean_eV": -2.13, "largest_move_of_a_slab_atom_Å": 0.13, "wavenumbers_cm-1": "101 135 182 218 237 265 291 329 349 373 412 434 458 534 551 604 631 674 777 819 850 868 920 947 957 977 1012 1036 1069 1124 1136 1172 1217 1290 1331 1347 1352 1360 1422 1426 2907 2924 2940 2960 2963 2977 2984 3006", "poses_and_their_eV_above_it_on_the_structures_mesh": [["C to 2 Ir; C to 1 Ir (×4); O to 1 Ir", 0.0], ["C to 2 Ir; C to 1 Ir (×4); O to 1 Ir", 0.17]], "structure_Å": "C1 0.00 0.00 1.70; H2 0.09 -0.95 2.24; C3 -1.04 0.87 2.15; H4 -1.73 0.45 2.91; C5 -1.01 2.36 2.04; H6 -0.30 2.87 2.71; C7 -2.43 2.86 2.08; H8 -3.14 2.24 2.65; C9 -2.68 4.30 2.15; O10 -1.66 5.11 2.11; C11 -4.04 4.84 2.27; H12 -4.76 4.06 2.57; C13 -4.19 6.10 3.09; H14 -3.51 6.89 2.74; H15 -5.22 6.46 3.04; H16 -3.95 5.90 4.15; Ir(s) -1.58 0.30 0.11; Ir(s) 1.19 0.35 0.11; Ir(s) -0.21 2.73 0.07; Ir(s) -2.95 2.68 0.02; Ir(s) -1.52 5.13 0.02; Ir(s) -4.32 5.07 0.13"}, "run_times": ["a search for a fragment's poses with the learned potential PET-MAD (112 atoms): 935 s on 16 vCPUs (AMD EPYC).", "relaxations with a learned potential, and not DFT (112 atoms): 21 s on one shared H100.", "rev-vdW-DF2 relaxation of a slab, 3 runs (96 to 112 atoms): 58 to 233 s each on 16 vCPUs (AMD EPYC).", "rev-vdW-DF2 single point on a slab, with a search for lower electronic states, 3 runs (96 to 112 atoms): 30 to 506 s each on 16 vCPUs (AMD EPYC).", "r²SCAN+rVV10 single point on a slab, with a search for lower electronic states, 2 runs (96 to 112 atoms): 206 to 352 s each on 16 vCPUs (AMD EPYC).", "optB88-vdW single point on a slab, with a search for lower electronic states, 2 runs (96 to 112 atoms): 52 to 146 s each on 16 vCPUs (AMD EPYC).", "RPBE single point on a slab, with a search for lower electronic states, 2 runs (96 to 112 atoms): 39 to 90 s each on 16 vCPUs (AMD EPYC).", "rev-vdW-DF2 force constants of an adsorbate by finite differences in the DFT code, 3 runs (112 atoms): 694 to 1,092 s each on 16 vCPUs (AMD EPYC, Intel Xeon)."]}